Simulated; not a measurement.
{"material": "amorphous SiO₂/largely crystalline HfO₂ with an oxide layer of 75% Zr and 25% Al", "family": "dipole layers between amorphous silica and largely crystalline hafnia", "design": {"dopant": "Zr", "codopant": "Al", "share": 25}, "added_cations_1e14_per_cm2": {"Al": 1.81, "Zr": 5.44}, "method": "Learned potentials made this structure. NEP89 quenched the two films, and PET-MAD relaxed them, and then, with every mass set to 25 u, melted the middle of the stack at 5000 K, held it at 3200 K for 4.5 ps, cooled it to 1400 K in 9 ps and then to 100 K, and relaxed it. r²SCAN at 500 eV (PAW, Γ point, dipole correction) then relaxed it for up to 12 steps, towards 0.12 eV/Å. Atoms tagged 0 stayed where the potentials put them, and those tagged 2 moved as one body. The undoped stacks' and crystalline oxides' values were calculated beforehand in the DFT code, with the same PAW files. A threshold shift is the vacuum step of a blank, which is the same stack with a layer of HfO₂, less this stack's.", "check_against_measurements": "This method missed its check: for six elements, differences between mean shifts were 0.32 V off, where 0.25 was allowed and predicting no change gives 0.44. That supports a large change's direction, and not its size. The other quantities are unchecked. Measured with Al alone, in other stacks: +40 mV for each 10¹⁴/cm² (Suarez-Segovia et al., IEEE Electron Device Letters), and +0.12 V for 0.56 nm of its oxide (Zheng et al., IEEE Transactions on Electron Devices, 2022). No measured shift was compared for Zr.", "limits": "There is no silicon channel, gate metal or fixed charge, and the layer was put at the interface by hand. The potentials have no explicit long-range electrostatics. PET-MAD's energies favour large dipoles more than r²SCAN's do, so it probably exaggerates differences between layers. The slab's free faces can set its gap. The melt's height is fixed by an assumed volume for each oxide, which the added thickness mostly repeats.", "note": "This is one small glass. Its step scatters from glass to glass by 0.6 to 1.2 V, depending on the layer, so only the mean of many is a prediction. A state's shares are as the DFT code divides it among the atoms, and another division would give other shares.", "zero_of_the_shifts": "The blank only adds HfO₂ to HfO₂, which should shift nothing, yet its vacuum step lies 0.26 ± 0.05 V from that of the stack with no layer, for an unknown cause. So the zero of these shifts is unsure by about that much, and those from the blank were mostly more negative than the measured ones. This layer's mean shift is negative from the blank and positive from the stack with no layer, so the calculation doesn't show which way it moves a threshold.", "threshold_shift_of_all_cells_V": {"mean": -0.049, "standard_error": 0.066, "cells": 128, "mean_from_the_stack_with_no_layer": 0.216}, "r2SCAN": {"vacuum_step_hafnia_less_silica_eV": -1.176, "slab_gap_eV": 4.223, "highest_filled_state_shares": {"Si": 0.01, "O": 0.95, "Hf": 0.03, "Zr": 0.01, "Al": 0.0}, "lowest_empty_state_shares": {"Si": 0.0, "O": 0.41, "Hf": 0.59, "Zr": 0.0, "Al": 0.0}, "threshold_shift_V": -0.736, "largest_force_left_eV_per_angstrom": 0.081, "dopants": {"Al": {"effective_coordination_number": 3.91, "oxygen_bond_angstrom": 1.777, "share_of_its_oxygens_on_Si": 0.38, "share_of_its_oxygens_on_Hf": 0.5}, "Zr": {"effective_coordination_number": 5.84, "oxygen_bond_angstrom": 2.118, "share_of_its_oxygens_on_Si": 0.42, "share_of_its_oxygens_on_Hf": 0.5}}, "Si_O_Si_bridges": 43, "oxygens_on_one_Si": 11, "O_O_bonds": 0}, "structure_from_the_learned_potentials": {"cell_angstrom": [10.5, 10.5, 29.0], "elements": "Si Si O O O O Si Si O Si Si Si O O Si O O O O O Si Si Si O Si Si O O Si Si O Si O O O O O Si Si O O O O O O O O O O O Si O Si O O O Si O O O Si O O O O O O O O Si Si O O O O O O O O Hf Hf O Hf Hf O O Hf O O Hf Hf O O O Hf O O O O O O O Hf O O Hf Hf Hf Hf O O Hf Hf O O O Hf Hf O O O O O O Hf O O Hf Hf O O O O Hf O O Hf O O O Hf O Hf O Zr O O Al O O O O O O O Zr O Zr O O Zr O O Zr O Zr Al", "tags": "01010001011101111101010101100000111011110001101110110101101000011001101012222211222222211221121212121111111222211221222111212212121221111122111111111111111111111111111", "positions_angstrom": [[0.085, 1.847, 6.315], [1.089, 8.187, 9.315], [5.733, 1.923, 8.977], [1.572, 3.368, 11.226], [9.48, 2.924, 5.683], [9.494, 8.159, 6.255], [8.336, 3.964, 6.31], [10.288, 9.533, 13.027], [6.788, 7.422, 6.025], [3.074, 2.906, 11.403], [6.814, 1.635, 10.176], [2.734, 0.253, 12.825], [6.843, 3.628, 5.736], [2.505, 7.0, 11.928], [3.139, 8.346, 11.175], [0.971, 6.308, 14.067], [7.9, 6.528, 10.696], [9.021, 10.306, 12.301], [8.656, 5.58, 6.206], [1.712, 4.418, 16.849], [0.212, 9.227, 6.606], [0.098, 3.96, 11.368], [4.4, 2.756, 8.582], [9.813, 3.18, 12.526], [8.275, 7.118, 6.687], [8.792, 7.445, 9.729], [1.796, 9.04, 10.503], [4.267, 8.167, 5.243], [3.259, 9.254, 5.994], [3.869, 7.798, 8.362], [1.657, 8.867, 5.882], [5.261, 3.991, 5.997], [8.946, 2.462, 20.129], [7.121, 8.51, 12.246], [0.074, 8.078, 12.383], [4.216, 2.88, 5.372], [9.651, 9.342, 14.515], [6.68, 2.411, 13.159], [7.121, 6.875, 12.088], [3.783, 3.269, 9.979], [1.594, 2.156, 5.766], [10.28, 0.24, 6.119], [2.362, 7.375, 8.79], [4.299, 8.102, 9.981], [3.064, 1.303, 11.633], [8.092, 7.309, 8.307], [8.313, 1.705, 9.544], [1.81, 1.861, 16.585], [6.576, 2.557, 11.525], [3.715, 9.208, 7.564], [9.626, 2.884, 14.153], [8.646, 9.005, 10.118], [5.203, 6.975, 5.922], [7.987, 6.168, 13.208], [8.313, 3.641, 7.891], [5.963, 1.111, 13.851], [7.853, 9.639, 11.358], [0.012, 2.103, 7.916], [10.388, 7.156, 9.658], [4.516, 6.73, 7.362], [3.172, 1.799, 6.043], [5.078, 5.465, 5.297], [3.427, 1.845, 7.654], [0.252, 5.53, 11.696], [9.901, 3.728, 9.927], [3.462, 0.288, 5.486], [4.916, 3.97, 7.609], [6.207, 2.906, 19.076], [6.727, 0.142, 10.802], [9.313, 2.744, 8.784], [0.966, 6.711, 12.517], [0.502, 9.185, 8.224], [6.094, 5.93, 19.614], [4.37, 4.256, 21.944], [1.894, 2.5, 23.702], [4.703, 6.005, 23.756], [9.953, 2.498, 23.756], [1.894, 6.003, 23.702], [1.721, 0.542, 18.931], [5.371, 7.937, 16.218], [3.26, 9.502, 22.229], [7.143, 9.504, 23.7], [5.848, 7.751, 23.33], [0.596, 4.248, 23.331], [4.37, 0.753, 21.945], [1.842, 7.753, 21.743], [0.595, 7.749, 23.33], [0.966, 9.773, 16.716], [4.206, 0.743, 18.004], [0.599, 0.748, 23.331], [8.511, 9.501, 22.228], [3.466, 5.103, 14.936], [0.861, 5.712, 19.368], [9.623, 0.75, 21.944], [2.683, 2.46, 18.326], [7.093, 7.749, 21.743], [9.405, 9.58, 20.103], [1.894, 9.501, 23.702], [9.716, 1.195, 17.992], [7.144, 6.004, 23.703], [8.994, 4.027, 17.929], [3.765, 9.512, 19.945], [5.027, 4.322, 19.833], [4.27, 2.562, 16.118], [3.833, 2.357, 20.145], [10.475, 7.545, 19.887], [9.913, 4.29, 19.62], [3.259, 6.005, 22.229], [5.845, 0.751, 23.331], [4.702, 9.502, 23.755], [7.14, 2.501, 23.7], [2.708, 9.524, 18.006], [7.859, 9.254, 18.617], [9.953, 5.999, 23.753], [1.843, 4.252, 21.746], [8.504, 9.698, 16.721], [8.51, 2.499, 22.23], [8.51, 6.0, 22.228], [4.7, 2.505, 23.757], [7.116, 0.607, 18.786], [0.984, 2.876, 19.441], [1.066, 6.88, 16.703], [9.62, 4.247, 21.945], [6.441, 7.997, 17.833], [3.26, 2.504, 22.228], [7.092, 0.751, 21.744], [7.068, 1.582, 16.299], [5.845, 4.253, 23.332], [7.832, 2.349, 18.014], [7.09, 4.253, 21.746], [3.548, 6.127, 20.125], [1.843, 0.754, 21.744], [9.621, 7.75, 21.941], [5.07, 7.598, 19.63], [9.401, 7.864, 18.252], [6.22, 9.269, 19.977], [5.262, 0.638, 19.743], [3.657, 4.301, 18.371], [4.371, 7.754, 21.942], [9.953, 9.499, 23.755], [0.014, 1.028, 19.836], [9.04, 6.041, 20.217], [2.388, 6.018, 18.131], [3.955, 7.435, 17.816], [4.869, 5.161, 13.567], [3.844, 9.401, 16.205], [6.236, 9.535, 15.363], [0.325, 0.938, 16.583], [1.647, 8.088, 18.925], [3.204, 0.969, 14.228], [8.167, 2.027, 13.714], [1.133, 10.438, 13.006], [5.566, 6.406, 12.171], [8.934, 4.199, 14.954], [3.538, 9.383, 12.382], [7.902, 0.29, 15.012], [0.731, 3.467, 14.521], [2.699, 3.246, 15.124], [6.308, 3.834, 13.832], [9.815, 1.519, 15.227], [4.772, 0.706, 15.608], [6.098, 6.293, 15.191], [3.705, 3.628, 12.732], [0.256, 5.281, 15.605], [9.057, 6.574, 15.742], [10.055, 8.284, 16.339], [7.819, 5.664, 14.827]]}, "structure_after_r2SCAN": {"cell_angstrom": [10.5, 10.5, 29.0], "elements": "Si Si O O O O Si Si O Si Si Si O O Si O O O O O Si Si Si O Si Si O O Si Si O Si O O O O O Si Si O O O O O O O O O O O Si O Si O O O Si O O O Si O O O O O O O O Si Si O O O O O O O O Hf Hf O Hf Hf O O Hf O O Hf Hf O O O Hf O O O O O O O Hf O O Hf Hf Hf Hf O O Hf Hf O O O Hf Hf O O O O O O Hf O O Hf Hf O O O O Hf O O Hf O O O Hf O Hf O Zr O O Al O O O O O O O Zr O Zr O O Zr O O Zr O Zr Al", "tags": "01010001011101111101010101100000111011110001101110110101101000011001101012222211222222211221121212121111111222211221222111212212121221111122111111111111111111111111111", "positions_angstrom": [[0.085, 1.847, 6.315], [1.101, 8.188, 9.316], [5.733, 1.923, 8.977], [1.575, 3.183, 11.199], [9.48, 2.924, 5.683], [9.494, 8.159, 6.255], [8.336, 3.964, 6.31], [10.438, 9.516, 12.884], [6.788, 7.422, 6.025], [3.117, 2.865, 11.352], [6.835, 1.627, 10.142], [2.879, 0.242, 12.73], [6.843, 3.628, 5.736], [2.586, 6.992, 12.026], [3.188, 8.295, 11.181], [0.854, 6.322, 14.139], [7.948, 6.54, 10.687], [9.163, 10.326, 12.205], [8.656, 5.58, 6.206], [1.98, 4.277, 16.805], [0.212, 9.227, 6.606], [0.177, 3.948, 11.311], [4.4, 2.756, 8.582], [9.853, 3.229, 12.472], [8.275, 7.118, 6.687], [8.829, 7.443, 9.704], [1.845, 9.007, 10.509], [4.267, 8.167, 5.243], [3.259, 9.254, 5.994], [3.869, 7.798, 8.362], [1.657, 8.867, 5.882], [5.261, 3.991, 5.997], [9.318, 2.498, 19.868], [7.279, 8.54, 12.262], [0.167, 8.041, 12.28], [4.216, 2.88, 5.372], [9.818, 9.298, 14.366], [6.757, 2.402, 13.068], [7.218, 6.905, 12.092], [3.8, 3.33, 9.956], [1.594, 2.156, 5.766], [10.28, 0.24, 6.119], [2.362, 7.375, 8.79], [4.324, 8.058, 9.969], [3.226, 1.258, 11.513], [8.092, 7.309, 8.307], [8.335, 1.684, 9.519], [1.982, 1.79, 16.352], [6.622, 2.593, 11.448], [3.715, 9.208, 7.564], [9.69, 2.862, 14.063], [8.699, 9.012, 10.063], [5.203, 6.975, 5.922], [8.102, 6.167, 13.177], [8.313, 3.641, 7.891], [6.038, 1.087, 13.692], [7.947, 9.66, 11.314], [0.012, 2.103, 7.916], [10.414, 7.133, 9.628], [4.516, 6.73, 7.362], [3.172, 1.799, 6.043], [5.078, 5.465, 5.297], [3.427, 1.845, 7.654], [0.46, 5.49, 11.648], [9.93, 3.75, 9.893], [3.462, 0.288, 5.486], [4.916, 3.97, 7.609], [6.767, 3.352, 18.528], [6.784, 0.143, 10.799], [9.313, 2.744, 8.784], [1.026, 6.669, 12.588], [0.502, 9.185, 8.224], [6.469, 6.032, 19.454], [4.795, 4.264, 21.699], [2.318, 2.509, 23.457], [5.127, 6.014, 23.511], [10.377, 2.506, 23.512], [2.318, 6.011, 23.458], [2.076, 0.554, 18.674], [5.589, 7.942, 16.042], [3.684, 9.511, 21.984], [7.567, 9.512, 23.456], [6.272, 7.76, 23.086], [1.021, 4.256, 23.087], [4.795, 0.762, 21.7], [2.267, 7.761, 21.498], [1.02, 7.757, 23.086], [1.189, 9.671, 16.494], [4.536, 0.688, 17.727], [1.023, 0.757, 23.087], [8.935, 9.51, 21.984], [3.533, 5.096, 14.817], [1.254, 5.714, 19.275], [10.047, 0.758, 21.699], [3.023, 2.506, 17.968], [7.517, 7.757, 21.499], [9.718, 9.605, 19.891], [2.318, 9.509, 23.457], [10.016, 1.117, 17.8], [7.569, 6.012, 23.458], [9.639, 4.015, 17.543], [4.086, 9.51, 19.72], [5.435, 4.379, 19.546], [4.338, 2.583, 16.013], [4.343, 2.381, 19.842], [10.766, 7.543, 19.632], [10.322, 4.279, 19.382], [3.684, 6.013, 21.984], [6.27, 0.76, 23.086], [5.126, 9.51, 23.511], [7.565, 2.509, 23.456], [2.942, 9.502, 17.746], [8.164, 9.371, 18.417], [10.378, 6.008, 23.509], [2.267, 4.26, 21.501], [8.754, 9.702, 16.508], [8.934, 2.507, 21.985], [8.934, 6.008, 21.984], [5.124, 2.513, 23.512], [7.37, 0.755, 18.603], [1.365, 2.864, 19.245], [1.18, 6.715, 16.659], [10.045, 4.256, 21.7], [6.69, 8.12, 17.627], [3.684, 2.512, 21.984], [7.517, 0.759, 21.5], [7.228, 1.527, 16.093], [6.269, 4.261, 23.088], [8.192, 2.372, 17.662], [7.514, 4.262, 21.501], [3.925, 6.14, 19.882], [2.267, 0.762, 21.499], [10.045, 7.759, 21.697], [5.408, 7.64, 19.398], [9.64, 7.912, 18.058], [6.572, 9.304, 19.794], [5.505, 0.572, 19.511], [4.029, 4.343, 18.132], [4.796, 7.762, 21.698], [10.377, 9.508, 23.511], [0.392, 1.055, 19.602], [9.392, 6.013, 19.956], [2.717, 5.984, 17.96], [4.224, 7.443, 17.59], [4.956, 5.174, 13.504], [4.05, 9.39, 15.95], [6.441, 9.518, 15.17], [0.536, 0.828, 16.351], [1.95, 8.08, 18.702], [3.34, 1.0, 14.102], [8.249, 1.998, 13.589], [1.27, 10.438, 12.895], [5.65, 6.488, 12.171], [8.942, 4.103, 14.914], [3.658, 9.358, 12.336], [8.079, 0.204, 14.803], [0.788, 3.477, 14.478], [2.808, 3.193, 14.875], [6.358, 3.805, 13.755], [9.949, 1.469, 15.068], [4.976, 0.717, 15.484], [6.207, 6.231, 15.094], [3.711, 3.593, 12.694], [0.27, 5.064, 15.788], [9.108, 6.479, 15.773], [10.259, 8.153, 16.11], [7.924, 5.614, 14.776]]}, "run_times": ["melt and quench of 2 cells with the learned potential PET-MAD, 64 runs (167 atoms): 2,811 to 7,148 s each on 4 vCPUs (AMD EPYC, Intel Xeon).", "r²SCAN relaxation, 128 runs (167 atoms): 130 to 963 s each on 16 vCPUs (AMD EPYC, Intel Xeon).", "HSE06 single point, 4 runs (167 atoms): 444 to 1,041 s each on 16 vCPUs (AMD EPYC, Intel Xeon)."]}